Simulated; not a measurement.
{"formula": "La2CuAlS5", "space_group": "Cmc2_1", "property": "Raman spectrum", "method": {"name": "harmonic modes at Γ, from force constants, Born charges and Raman tensors by perturbation theory in r²SCAN, with Placzek's formula for a powder's areas at 532 nm and 300 K, off resonance", "program": "The DFT code, with our own scripts for the modes, their symmetries and their areas", "known_error": "In our tests on 40 insulators, half of 110 measured Raman lines were met within 1.4%, and nine in ten within 7%; the line of largest area was the one that is measured strongest in 8 of 10 crystals (whose spectra we took from memory), and no efficiency was set against a measured one."}, "notes": ["Strongest means of largest area. Widths aren't calculated, and a narrow line may stand taller.", "Only a few kinds of bond are examined in naming a mode's motion, so it may also stretch others.", "Copper's filled 3d levels lie too high in r²SCAN, which often makes the gap far too narrow, so the electrons' response may be several times too large.", "Stability away from Γ wasn't calculated.", "The remaining notes are on the crystal's structure and ground state.", "r²SCAN puts Cu's and Ag's filled d levels too high, so such a compound's gap is typically 0.6 to 1.1 eV too narrow, and can close."], "caution": "Some of these results are doubtful; see the notes after them.", "values": {"lines_allowed_by_symmetry": 51, "strongest_line_cm-1": 277, "strongest_line_percent_of_area": 10, "strongest_line_efficiency_1e-9_per_cm_per_sr": 230, "total_efficiency_1e-9_per_cm_per_sr": 2200, "lines": [{"frequency_cm-1": 49, "symmetry": "A1", "area_percent_of_strongest": null, "kinetic_energy_and_motion": "La 50%, Cu 40%"}, {"frequency_cm-1": 52, "symmetry": "B2", "area_percent_of_strongest": 18, "kinetic_energy_and_motion": "Cu 63%, La 29%"}, {"frequency_cm-1": 60, "symmetry": "A1", "area_percent_of_strongest": 26, "kinetic_energy_and_motion": "La 41%, Cu 38%, S 20%"}, {"frequency_cm-1": 67, "symmetry": "A2", "area_percent_of_strongest": 52, "kinetic_energy_and_motion": "La 56%, Cu 27%, S 17%"}, {"frequency_cm-1": 74, "symmetry": "B2", "area_percent_of_strongest": "<1", "kinetic_energy_and_motion": "La 61%, Cu 25%"}, {"frequency_cm-1": 80, "symmetry": "A2", "area_percent_of_strongest": 46, "kinetic_energy_and_motion": "La 81%, S 15%"}, {"frequency_cm-1": 91, "symmetry": "A1", "area_percent_of_strongest": 17, "kinetic_energy_and_motion": "S 34%, La 33%, Cu 27%"}, {"frequency_cm-1": 91, "symmetry": "B1", "area_percent_of_strongest": 27, "kinetic_energy_and_motion": "La 71%"}, {"frequency_cm-1": 101, "symmetry": "A2", "area_percent_of_strongest": 8, "kinetic_energy_and_motion": "Cu 44%, La 34%, S 18%"}, {"frequency_cm-1": 102, "symmetry": "B1", "area_percent_of_strongest": 3, "kinetic_energy_and_motion": "Cu 49%, La 39%"}, {"frequency_cm-1": 103, "symmetry": "B2", "area_percent_of_strongest": 4, "kinetic_energy_and_motion": "La 48%, S 33%"}, {"frequency_cm-1": 109, "symmetry": "A1", "area_percent_of_strongest": 39, "kinetic_energy_and_motion": "La 67%, Cu 15%"}, {"frequency_cm-1": 123, "symmetry": "B2", "area_percent_of_strongest": 7, "kinetic_energy_and_motion": "La 72%, S 18%"}, {"frequency_cm-1": 129, "symmetry": "A1", "area_percent_of_strongest": 23, "kinetic_energy_and_motion": "S 55%, La 40%"}, {"frequency_cm-1": 138, "symmetry": "B2", "area_percent_of_strongest": 36, "kinetic_energy_and_motion": "La 69%, S 16%"}, {"frequency_cm-1": 140, "symmetry": "A1", "area_percent_of_strongest": 47, "kinetic_energy_and_motion": "La 62%, S 26%"}, {"frequency_cm-1": 141, "symmetry": "B2", "area_percent_of_strongest": "<1", "kinetic_energy_and_motion": "S 36%, Cu 32%, La 24%"}, {"frequency_cm-1": 142, "symmetry": "B1", "area_percent_of_strongest": 13, "kinetic_energy_and_motion": "S 43%, Al 36%"}, {"frequency_cm-1": 147, "symmetry": "A2", "area_percent_of_strongest": 1, "kinetic_energy_and_motion": "S 53%, Al 31%"}, {"frequency_cm-1": 157, "symmetry": "B2", "area_percent_of_strongest": 4, "kinetic_energy_and_motion": "S 71%, Al 18%"}, {"frequency_cm-1": 158, "symmetry": "A1", "area_percent_of_strongest": 14, "kinetic_energy_and_motion": "S 42%, Cu 25%, Al 18%"}, {"frequency_cm-1": 165, "symmetry": "B1", "area_percent_of_strongest": 3, "kinetic_energy_and_motion": "S 89%"}, {"frequency_cm-1": 167, "symmetry": "A2", "area_percent_of_strongest": "<1", "kinetic_energy_and_motion": "S 82%"}, {"frequency_cm-1": 175, "symmetry": "A1", "area_percent_of_strongest": 27, "kinetic_energy_and_motion": "S 92%"}, {"frequency_cm-1": 198, "symmetry": "B2", "area_percent_of_strongest": 4, "kinetic_energy_and_motion": "S 79%, Al 15%"}, {"frequency_cm-1": 203, "symmetry": "A2", "area_percent_of_strongest": 43, "kinetic_energy_and_motion": "S 91%"}, {"frequency_cm-1": 203, "symmetry": "B1", "area_percent_of_strongest": 9, "kinetic_energy_and_motion": "S 94%"}, {"frequency_cm-1": 208, "symmetry": "A1", "area_percent_of_strongest": 10, "kinetic_energy_and_motion": "S 82%"}, {"frequency_cm-1": 210, "symmetry": "A1", "area_percent_of_strongest": 24, "kinetic_energy_and_motion": "S 81%"}, {"frequency_cm-1": 217, "symmetry": "B2", "area_percent_of_strongest": 22, "kinetic_energy_and_motion": "S 74%"}, {"frequency_cm-1": 219, "symmetry": "A2", "area_percent_of_strongest": 1, "kinetic_energy_and_motion": "S 91%"}, {"frequency_cm-1": 221, "symmetry": "B1", "area_percent_of_strongest": 12, "kinetic_energy_and_motion": "S 86%"}, {"frequency_cm-1": 233, "symmetry": "B2", "area_percent_of_strongest": 10, "kinetic_energy_and_motion": "S 86%"}, {"frequency_cm-1": 239, "symmetry": "A1", "area_percent_of_strongest": 19, "kinetic_energy_and_motion": "S 83%"}, {"frequency_cm-1": 244, "symmetry": "B2", "area_percent_of_strongest": 15, "kinetic_energy_and_motion": "S 95%"}, {"frequency_cm-1": 259, "symmetry": "B2", "area_percent_of_strongest": 29, "kinetic_energy_and_motion": "S 92%"}, {"frequency_cm-1": 260, "symmetry": "A1", "area_percent_of_strongest": 38, "kinetic_energy_and_motion": "S 68%, Al 20%"}, {"frequency_cm-1": 273, "symmetry": "B2", "area_percent_of_strongest": 27, "kinetic_energy_and_motion": "S 48%, Al 45%; stretches Al–S"}, {"frequency_cm-1": 277, "symmetry": "A1", "area_percent_of_strongest": 100, "kinetic_energy_and_motion": "S 60%, Al 33%; stretches Al–S"}, {"frequency_cm-1": 288, "symmetry": "A1", "area_percent_of_strongest": 50, "kinetic_energy_and_motion": "S 97%"}, {"frequency_cm-1": 296, "symmetry": "B2", "area_percent_of_strongest": 2, "kinetic_energy_and_motion": "S 90%"}, {"frequency_cm-1": 315, "symmetry": "A1", "area_percent_of_strongest": 50, "kinetic_energy_and_motion": "S 92%"}, {"frequency_cm-1": 319, "symmetry": "B2", "area_percent_of_strongest": 30, "kinetic_energy_and_motion": "S 97%"}, {"frequency_cm-1": 327, "symmetry": "A2", "area_percent_of_strongest": "<1", "kinetic_energy_and_motion": "S 80%, Cu 17%; stretches Cu–S"}, {"frequency_cm-1": 328, "symmetry": "B1", "area_percent_of_strongest": 5, "kinetic_energy_and_motion": "S 80%, Cu 17%; stretches Cu–S"}, {"frequency_cm-1": 342, "symmetry": "B2", "area_percent_of_strongest": 3, "kinetic_energy_and_motion": "S 81%; stretches Cu–S"}, {"frequency_cm-1": 342, "symmetry": "A1", "area_percent_of_strongest": 10, "kinetic_energy_and_motion": "S 91%; stretches Cu–S"}, {"frequency_cm-1": 369, "symmetry": "A2", "area_percent_of_strongest": "<1", "kinetic_energy_and_motion": "S 53%, Al 46%; stretches Al–S"}, {"frequency_cm-1": 369, "symmetry": "B1", "area_percent_of_strongest": 1, "kinetic_energy_and_motion": "S 53%, Al 47%; stretches Al–S"}, {"frequency_cm-1": 419, "symmetry": "A1", "area_percent_of_strongest": 21, "kinetic_energy_and_motion": "Al 67%, S 32%; stretches Al–S"}, {"frequency_cm-1": 434, "symmetry": "B2", "area_percent_of_strongest": 5, "kinetic_energy_and_motion": "Al 66%, S 34%; stretches Al–S"}], "optical_modes_by_where_symmetry_allows_them": {"Raman": "9A2", "Raman and infrared": "17A1 + 8B1 + 17B2"}, "mean_electronic_permittivity": 7.26}, "structure": {"cell": {"a": 3.991, "b": 17.136, "c": 11.165}, "sites": [["La", "4a", 0, 0.1146, 0], ["La", "4a", 0, 0.12, 0.3807], ["Cu", "4a", 0, 0.2436, 0.5925], ["Al", "4a", 0, 0.4058, 0.2127], ["S", "4a", 0, 0.0414, 0.6376], ["S", "4a", 0, 0.3057, 0.3497], ["S", "4a", 0, 0.3107, 0.0467], ["S", "4a", 0, 0.3573, 0.6876], ["S", "4a", 0, 0.4915, 0.3892]], "relaxed_in": "r²SCAN", "starting_structure": "a calculated one from the Alexandria database"}, "ground_state": {"method": "r²SCAN", "program": "dft", "energy_above_hull_meV_per_atom": 41, "magnetic_order": "none"}, "notes_on_the_results": {"notes": ["Its lines under 50 cm⁻¹ aren't counted among the strongest, in the shares or in the efficiencies. They lie close to the laser's own line, and their areas go nearly as the inverse square of an unsure frequency. As calculated, and in percent of the strongest line above 50 cm⁻¹, the area is 24 at 49 cm⁻¹.", "In the vibration at 277 cm⁻¹, with the largest move of an atom taken as 0.1 Å, the first-order changes of length include −0.04 to +0.05 Å for Cu–S (2.22 to 2.26 Å long, and changing most at 2.26), −0.15 to +0.15 Å for Al–S (2.30 to 2.47 Å long, and changing most at 2.46) and −0.06 to +0.08 Å for La–S (2.93 to 3.40 Å long, and changing most at 3.40).", "For the three strongest lines above 50 cm⁻¹, the sites with at least 15% of the kinetic energy are: S3 (40%) and Al (33%) in the A1 line at 277 cm⁻¹; La1 (28%), La2 (28%) and Cu (27%) in the A2 line at 67 cm⁻¹; S2 (43%), S3 (22%) and S5 (17%) in the A1 line at 288 cm⁻¹. An element's sites are numbered in the structure's order.", "With a least direct gap of only 1.55 eV in r²SCAN, the Raman strengths are rough, and in our test a gap of 1.2 eV gave ZnO the wrong strongest line. They grow fast as a gap narrows, so any error in the gap shows in them, and a laser of 2.33 eV that is near the real gap, or above it, gives other strengths, by resonance.", "Polar modes are given at their transverse frequencies, with only the Raman area that is scattered within about 15 cm⁻¹ of those. Their longitudinal and oblique waves scatter at other frequencies, up to 443 cm⁻¹, and are left out of the lines, the total and the shares."]}, "run_times": {"this_property": ["r²SCAN DFPT Γ-point phonons, permittivity and Born charges with their ground state (18 atoms, 40 k-points, further k-points of its own for the field's response): 95 s on 16 vCPUs (AMD EPYC).", "r²SCAN DFPT Raman tensors and χ⁽²⁾ with their ground state (18 atoms, 24 k-points, 162-point k-mesh for the density and further k-points of its own for the field's response): 3.4 min on 16 vCPUs (AMD EPYC).", "Together these used 80 vCPU-minutes."]}}